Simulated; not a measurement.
{"formula": "La3Au4Ge4", "space_group": "Immm", "property": "surface energy and work function", "of": {"face": "(1 0 0)", "termination": "La3Au4Ge4, with La3Au4Ge4 at 2.27 Å beneath it as cut"}, "method": {"name": "r²SCAN on a slab", "program": "dft", "known_error": "In our r²SCAN tests, work functions were 0.2 eV too low on average and up to 0.7 (37 faces of 16 crystals), and five elements' mean surface energies within 21% of measurement; compounds' are untested."}, "notes": ["The surface stress is rough: in our test on one face of a metal, it went from 0.8 to 1.9 N/m with the mesh and the thickness.", "The cut breaks 14.9 La–Au (3.19 to 3.61 Å), 14.9 La–Ge (3.20 to 3.27 Å) and 7.5 Au–Ge (2.78 Å) bonds per nm², for the two new faces together.", "The slab is bare and stoichiometric. A learned potential (PET-OMat) chose its cut and starting positions, from which r²SCAN relaxed it. A reconstruction may have been missed, and no other thickness was tried.", "The values leave out spin–orbit coupling."], "caution": "The crystal's structure or ground state is in some doubt; see the notes after the results.", "structure": {"cell": {"a": 4.539, "b": 7.157, "c": 14.991}, "sites": [["La", "2a", 0, 0, 0], ["La", "4j", 0.5, 0, 0.3682], ["Au", "8l", 0, 0.3056, 0.3372], ["Ge", "4h", 0, 0.1784, 0.5], ["Ge", "4i", 0, 0, 0.2173]], "relaxed_in": "r²SCAN", "starting_structure": "a guess, made by putting other elements into a known structure and scaling its cell", "slab": {"atoms": 55, "thickness_A": 11.3, "surface_cell": {"a": 7.16, "b": 14.99, "gamma": 90.0}}}, "values": {"surface_energy_J_per_m2": 1.22, "work_function_eV": 3.8, "tensile_surface_stress_averaged_over_directions_N_per_m": 1.1, "outer_atoms_move_out_from_slab_middle_A": {"La": {"least": -0.22, "greatest": -0.04}, "Au": -0.16, "Ge": 0.08}}, "ground_state": {"method": "r²SCAN", "program": "dft", "energy_above_hull_meV_per_atom": 41, "magnetic_order": "none"}, "notes_on_the_results": {"notes": ["The remaining notes are on the crystal's structure and ground state.", "The crystal lies 41 meV per atom above another structure of this formula, one from Alexandria in space group C2/m."]}, "run_times": {"this_property": ["The learned potential PET-OMat, first guess at the structure, which DFT may not use (11 atoms): 11 s on 4 vCPUs (AMD EPYC).", "The learned potential PET-OMat, screening and relaxations of candidate slabs, 3 runs (at most 112 atoms): from 64 s (1 face) to 5.6 min (13 faces) on 16 vCPUs, summing to 10 min.", "r²SCAN relaxation in a fixed cell, 4 runs (cell with vacuum): from 6.5 min (22 atoms, 48 k-points, 4 steps) to 23 min (55 atoms, 18 k-points, 8 steps) on 16 vCPUs (AMD EPYC), summing to 70 min.", "r²SCAN single point, 8 runs: from 86 s (11 atoms, 864 k-points) to 9.3 min (55 atoms, 32 k-points, cell with vacuum) on 16 vCPUs, summing to 33 min.", "Together these used 30 vCPU-hours.", "These runs were for 4 cuts of its faces together."]}}